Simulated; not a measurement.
{"formula": "Ag2InAsSe4", "space_group": "P1", "property": "Bader charges", "method": {"name": "r²SCAN+rVV10, with Bader's analysis of the density", "program": "our DFT code", "known_error": "In our tests on over 100 crystals, our DFT code's and VASP's mean charges of an element differed by 0.01 e in the median, and by about 0.3 e at most, in perchlorates, where our DFT code's match a calculation with all the electrons."}, "notes": ["Sites are numbered by element in the order of the structure's list, and are given only where an element's atoms differ by 0.05 e or more.", "A Bader charge is not an oxidation state: in a salt it's usually smaller, and in an alloy it also counts how the atoms share the space.", "Our own script averages the atoms' charges, and gives any maximum of the density on a bond between two like atoms of a non-metal or metalloid to those atoms.", "The remaining notes are on the crystal's structure and ground state.", "r²SCAN+rVV10 puts Cu's and Ag's filled d levels too high, so such a compound's gap is typically 0.6 to 1.1 eV too narrow, and can close."], "caution": "The crystal's structure or ground state is in some doubt; see the notes after the results.", "values": {"mean_charges_e": {"Ag": 0.38, "In": 1.15, "As": 0.58, "Se": -0.62}, "charges_of_unlike_sites_e": {"Se1": -0.55, "Se2": -0.68, "Se3": -0.63, "Se4": -0.62}, "mean_basin_volumes_Å3": {"Ag": 20.0, "In": 17.9, "As": 19.2, "Se": 26.2}}, "structure": {"cell": {"a": 4.176, "b": 6.867, "c": 6.779, "alpha": 81.27, "beta": 71.57, "gamma": 91.04}, "sites": [["Ag", "1a", 0, 0, 0], ["Ag", "1a", 0.2463, 0.7743, 0.5511], ["In", "1a", 0.5165, 0.4987, 0.0401], ["As", "1a", 0.7974, 0.2607, 0.5124], ["Se", "1a", 0.2799, 0.127, 0.2704], ["Se", "1a", 0.6077, 0.8485, 0.8089], ["Se", "1a", 0.8698, 0.5923, 0.2908], ["Se", "1a", 1.0568, 0.3693, 0.7579]], "relaxed_in": "r²SCAN+rVV10", "starting_structure": "a calculated one from the Alexandria database"}, "ground_state": {"method": "r²SCAN+rVV10", "program": "our DFT code", "energy_above_hull_meV_per_atom": 39, "magnetic_order": "none"}, "notes_on_the_results": {"notes": ["The remaining notes are on the crystal's structure and ground state.", "The crystal's relaxation moved far from the starting structure."]}, "run_times": {"this_property": ["Our DFT code, r²SCAN+rVV10 single point with Bader charges (8 atoms, 240 k-points): 20 s on 16 vCPUs (AMD EPYC)."]}}